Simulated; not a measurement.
{"formula": "Ca2PtSnO6", "space_group": "P2_1/c", "property": "point defect", "of": {"defect": "F on O's site", "site": ["O", "4e", 0.1398, 0.2014, 0.4462]}, "method": {"name": "r²SCAN supercell at one k-point, searched from several starting structures in PBEsol, corrected for its size, and set against HSE06's band edges", "program": "VASP 6.6.1, with our DFT code for the band edges and the permittivity, and pydefect 0.10.1 for the correction"}, "notes": ["This method has missed carriers that trap themselves on low-spin Co in its oxides, so it may miss one on Pt here, and a level near a band edge may in truth be deeper.", "F₂ and O₂ are taken as no richer than at 1000 K and 1 bar, and all else is at 0 K.", "Only the nearest neighbours are listed, so longer bonds may be left out. In such a compound of Pt, HSE06's gap may be too wide as well as too narrow, and the levels' depths err with it. The edges' error also passes into the formation energies of charged states, and of those with a shallow or localised carrier.", "The remaining notes are on the crystal's structure and ground state.", "In our tests on compounds of Rh, Ir, Pd, Pt or Au with oxygen or a halogen, the gap in r²SCAN was typically 30 to 50% narrower than HSE06's, which may itself be too wide."], "caution": "Some of these results are doubtful; see the notes after them.", "values": {"host_band_gap_eV": 2.76, "stable_charges": [1, 0], "further_charges_may_be_stable": true, "transition_levels": [{"charges": "+1/0", "above_valence_band_eV": 1.94, "below_conduction_band_eV": 0.81}], "formation_energy_with_fermi_level_at_valence_band_top_eV": {"+1": 0.09, "0": 2.03}, "formation_energy_with_fermi_level_in_mid_gap_eV": 1.47, "growth_for_these_energies": {"favours_the_defect": "most", "chemical_potentials_from_elements_at_0_K_eV": {"F": -3.61, "O": -1.15}, "in_equilibrium_with": ["the phases into which the crystal would decompose, in its place", "elemental Pt", "solid CaPtO₃ from the Materials Project", "solid CaF₂ from the Materials Project", "solid CaPt₃O₆ (structure by analogy)"]}, "unpaired_electrons": {"+1": 0, "0": 1}, "capture_of_a_carrier": {"charge_before": 0, "captures": "hole", "zero_phonon_line_eV": 1.94, "relaxation_energy_eV": 0.88, "mean_phonon_energy_meV": 56, "huang_rhys_factor": 15.5, "classical_barrier_to_nonradiative_capture_eV": 0.33, "emission_peak_if_radiative_eV": 1.07, "emission_width_at_300_K_eV": 0.59}}, "structure": {"cell": {"a": 5.456, "b": 5.64, "c": 9.451, "beta": 124.56}, "sites": [["Ca", "4e", 0.2319, 0.0589, 0.7487], ["Pt", "2a", 0, 0, 0], ["Sn", "2d", 0.5, 0, 0.5], ["O", "4e", 0.1398, 0.2014, 0.4462], ["O", "4e", 0.245, 0.6999, 0.4441], ["O", "4e", 0.3537, 0.0382, 0.2471]], "relaxed_in": "r²SCAN", "starting_structure": "a calculated one from the Alexandria database"}, "ground_state": {"method": "r²SCAN", "program": "our DFT code", "energy_above_hull_meV_per_atom": 37, "magnetic_order": "none"}, "notes_on_the_results": {"notes": ["Charges from +1 to −1 were calculated, in a supercell of 80 atoms whose images lie 10.9 Å apart. There, at one mean-value k-point, away from Γ, VASP relaxed 13 defect structures with PBEsol, and then, with r²SCAN, the best at each charge that the defect held. A relaxation stops, often at its first step in the second functional, once it is predicted to gain under 4 meV more in the first or 8 meV in the second, and that gain is counted. One that runs out of steps may have up to 50 meV left. The size correction (after Kumagai and Oba) uses a static permittivity of 12.8 to 15.7 by axis. Of three sites it is on the one that is lowest at a charge of +1, by 0.03 and 0.03 eV in PBEsol. Its other charges were started only there, and on another site its levels may differ.", "Aligned by the mean electrostatic potential, HSE06's valence-band top lies 0.91 eV below r²SCAN's, and its conduction-band bottom 0.26 eV above r²SCAN's, whose gap is 1.59 eV with the supercell's settings. These values leave out spin–orbit coupling, which narrows the ground state's gap by 0.09 eV. Unless it is said below, a deep level stays put while those edges move, so its depth changes by that edge's shift.", "At a charge of +1, it has 1 Pt at 2.10 Å, 1 Sn at 2.23 Å and 3 Ca at 2.42 to 2.82 Å, where O had 1 Pt at 2.03 Å, 1 Sn at 2.07 Å and 3 Ca at 2.33 to 2.73 Å. At a charge of 0, with one unpaired electron and 64% of the atoms' spin on one Pt, it has 1 Sn at 2.07 Å, 3 Ca at 2.32 to 2.76 Å and 1 Pt at 2.33 Å, where O had 1 Pt at 2.03 Å, 1 Sn at 2.07 Å and 3 Ca at 2.33 to 2.73 Å. At a charge of −1, it has 1 Sn at 2.00 Å, 3 Ca at 2.22 to 2.74 Å and 1 Pt at 2.46 Å, where O had 1 Pt at 2.03 Å, 1 Sn at 2.07 Å and 3 Ca at 2.33 to 2.73 Å, and lies 0.4 Å off the site.", "These energies put the crystal 37 meV per atom above its competing phases of other formulas, so it is taken as level with them, which narrows the chemical potentials' range or fixes them.", "At a charge of 0 the defect can capture a hole from the valence-band top, which frees 1.94 eV. The atoms then move, by 2.2 amu^½ Å in mass-weighted distance, and give 0.88 eV to phonons, so the emission peaks at 1.07 eV. Of that relaxation, 0.18 eV is the correction for the cell's size, mostly for the ions' polarisation beyond it. The motion and its forces are only those within the cell. By the forces that set off that motion, the phonons' mean energy is 56 meV, and so the Huang–Rhys factor is 16. That makes the band 0.52 eV wide at half its height in the cold, and 0.59 eV at 300 K. The two states' parabolas cross 0.33 eV up, which is the classical barrier to capture without light. Any error in HSE06's gap passes into these energies. Stiff modes rule the phonons' mean energy, so the Huang–Rhys factor is a lower bound. In our tests in GaN, this method's emission peaks were 0.15 to 0.9 eV too low.", "The energy at a charge of −1 turns on whether one of its orbitals shifts with a band edge from r²SCAN to HSE06, so neither that nor its levels are settled. Whether a charge more negative than 0 is stable isn't known, since that turns on an energy that this method can't give.", "These numbers aren't settled, and are only for information. With the Fermi level at the valence-band top, the formation energy came out at 4.76 eV at a charge of −1. Counted from the valence-band top, the runs put the level (0/−1) at 2.73 eV."], "on_the_method": {"known_error": "Twenty donors' levels were 0.15 eV from measured ones on average, but the seven deeper than 0.1 eV were 0.4 off and the worst 1.4; formation energies were 0.5 eV off for Schottky and Frenkel pairs, nearly all in halides, and a like calculation of neutral oxygen vacancies was 0.8 eV off."}}, "run_times": {"this_property": ["Our DFT code, r²SCAN single point (20 atoms, 36 k-points): 11 s on 4 vCPUs (AMD EPYC).", "Our DFT code, HSE06 single point with band energies (20 atoms, 40 k-points, bands at 2 k-points): 87 s on 16 vCPUs (AMD EPYC).", "Our DFT code, r²SCAN single point with band energies (20 atoms, 72 k-points, bands at 4 k-points): 14 s on 4 vCPUs (AMD EPYC).", "Our DFT code, r²SCAN DFPT Γ-point phonons, permittivity and Born charges with their ground state (20 atoms, 72 k-points, further k-points of its own for the field's response): 91 s on 16 vCPUs (AMD EPYC).", "pydefect, finite-size charge corrections, 14 runs: 2 to 3 s each on 4 vCPUs, summing to 32 s.", "Its runs, timed or not, include those on the perfect crystal, and any on an element, but not those behind its hull of competing phases."]}}